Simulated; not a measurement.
{"material": "amorphous Si₈₂Na₁₂Ca₆ oxide", "nominal_atomic_percent": {"Ca": 2.17, "Na": 4.35, "O": 63.77, "Si": 29.71}, "how_its_cells_were_made": "The learned potential PET-MAD-S 1.6 cooled 6 melts of about 99 atoms (starting temperature 3900 to 4400 K) at 86 to 97 K/ps, with its pressure corrected to DFT's, to 45% of their starting temperature, and then to 300 K in a few ps. VASP, in r²SCAN+rVV10 without spin, then relaxed each glass's atoms and volume at 0 K. Springs kept the hot anions from pairing. So fast a quench leaves more disorder than a real glass has, and the composition may really crystallise or unmix.", "cell": "Number 1 of 6. One cell's values scatter about the glass's.", "atoms_in_the_cell": {"Ca": 2, "Na": 4, "O": 64, "Si": 30}, "structure": {"method": "A learned potential's quench, last relaxed in r²SCAN+rVV10 by our DFT code.", "cubic_cell_side_angstrom": 11.363, "positions_angstrom": {"Ca": [[8.24, 5.84, 5.71], [0.94, 6.59, 7.17]], "Na": [[11.11, 6.19, 3.5], [2.94, 8.65, 11.07], [9.85, 3.74, 11.26], [5.98, 3.74, 1.43]], "O": [[4.47, 11.26, 7.05], [8.99, 5.42, 9.84], [1.51, 2.68, 9.81], [10.6, 2.8, 1.86], [5.4, 3.22, 7.03], [5.76, 1.4, 0.37], [3.53, 4.76, 6.1], [1.55, 6.21, 5.02], [3.94, 8.55, 2.53], [6.27, 2.91, 9.57], [4.9, 1.57, 2.73], [7.45, 0.55, 9.92], [7.02, 7.15, 10.05], [9.92, 5.59, 7.24], [11.03, 9.65, 0.74], [1.77, 9.71, 2.29], [4.82, 0.7, 9.49], [9.83, 2.67, 6.37], [5.92, 6.54, 2.55], [4.36, 7.35, 9.71], [7.62, 8.39, 1.9], [5.8, 0.71, 4.96], [9.52, 0.47, 5.06], [4.19, 6.87, 4.58], [9.89, 3.27, 8.85], [0.66, 4.94, 10.94], [6.39, 10.76, 2.1], [3.11, 4.7, 9.99], [2.87, 7.7, 7.49], [8.97, 2.87, 3.92], [3.55, 11.04, 3.89], [0.85, 7.58, 10.78], [1.06, 4.79, 8.28], [3.78, 9.67, 9.08], [11.13, 6.99, 1.39], [7.76, 4.23, 7.72], [9.48, 7.87, 10.82], [0.59, 0.59, 1.85], [3.59, 4.06, 1.14], [2.89, 2.62, 7.52], [8.2, 10.0, 3.86], [6.0, 8.74, 3.91], [6.61, 9.93, 6.11], [2.75, 6.47, 0.54], [3.28, 4.69, 3.6], [0.4, 1.65, 7.68], [1.9, 2.68, 2.51], [0.06, 1.97, 4.19], [10.73, 10.17, 3.32], [8.04, 3.01, 1.32], [9.44, 0.7, 8.23], [8.06, 6.08, 0.86], [5.66, 5.31, 8.64], [6.97, 0.79, 7.38], [7.83, 9.82, 8.34], [7.92, 7.66, 6.71], [3.95, 10.9, 1.31], [5.26, 5.54, 11.23], [3.74, 2.24, 5.09], [8.45, 6.3, 3.51], [9.1, 0.74, 2.48], [1.24, 5.17, 2.0], [2.37, 0.39, 8.7], [5.59, 8.29, 7.75]], "Si": [[9.03, 2.39, 2.33], [8.4, 6.66, 10.74], [7.02, 9.5, 2.91], [3.67, 5.23, 0.02], [5.63, 6.37, 9.86], [4.08, 8.22, 8.32], [4.42, 1.07, 4.21], [3.32, 10.06, 2.59], [10.22, 2.05, 7.82], [9.23, 4.72, 8.36], [0.45, 2.01, 2.6], [3.04, 5.71, 4.86], [5.96, 11.35, 6.39], [7.97, 0.06, 8.46], [5.28, 0.46, 1.58], [3.86, 11.18, 8.56], [4.97, 7.6, 3.4], [6.1, 1.4, 10.15], [0.33, 10.38, 2.03], [9.95, 2.02, 4.91], [1.54, 4.33, 9.68], [1.79, 1.87, 8.43], [2.47, 4.18, 2.33], [3.87, 3.22, 6.41], [10.9, 8.11, 0.21], [1.07, 6.18, 0.61], [6.25, 3.87, 8.24], [9.39, 11.02, 3.67], [7.05, 8.83, 7.23], [7.57, 6.78, 2.27]]}}, "density": {"method": "The volume that VASP's r²SCAN+rVV10 gave after the learned potential's quench.", "known_error": "It was 4% from the measured density (root mean square) in 45 oxide glasses and dense films.", "g_per_cm3": 2.31}, "thermal_conductivity": {"method": "Calculated by the harmonic theory of Allen and Feldman, in r²SCAN+rVV10 without spin, by our plane-wave PAW DFT code. That relaxed the cell's atoms again at its volume, to 0.003 eV/Å, and found its force constants by perturbation theory, at 500 eV and Γ. They were interpolated to 4×4×4 wavevectors, with the long-ranged forces of the Born charges. A mode's diffusivity sums its couplings to the others by the heat flux, and we gave that sum's delta function a Gaussian's standard deviation of 1.4 meV, which is four spacings of the lower half of the modes. The modes have Bose–Einstein statistics, and the structure is frozen at every temperature. Anharmonicity, the long free paths of sound waves, any electrons' heat and a film's interfaces are left out.", "known_error": "It usually reads low, and it failed its check on films. For about 55 bulk oxide glasses at room temperature, it gave a median 0.8 of the measured value, and 0.65 to 1.1 for eight in ten. About a quarter of those were measured as diffusivities, which we multiplied by our own heat capacities. For 19 oxide and nitride films the median was 0.8 too, but that range was 0.5 to 1.6, and it predicted the changes between one laboratory's films no better than assuming none. In–Zn and In–Ga–Zn oxides read 0.45 to 0.75, and no oxide of Hf or Zr could be checked. Other temperatures are nearly unchecked, and the cold values can be much lower still, as Si₃N₄'s was at 100 K.", "at_300_k_w_per_m_k": 0.75, "along_x_y_and_z_at_300_k_w_per_m_k": [0.794, 0.776, 0.678], "by_temperature_w_per_m_k": {"100 K": 0.384, "150 K": 0.524, "200 K": 0.622, "250 K": 0.694, "300 K": 0.75, "400 K": 0.827, "500 K": 0.877, "600 K": 0.91}}, "dielectric_response": {"method": "Perturbation theory in r²SCAN+rVV10 by our DFT code, on a shifted 2×2×2 mesh, with the ions' part from the harmonic modes at Γ. One soft mode can dominate that part in a cell.", "known_error": "These weren't themselves checked against measurements. In 356 oxide cells both constants were a median 2% above those of a method in VASP, whose static constant erred by about 25% against measured oxides. That one was 1.6 to 1.8 times too high for five of nine films with much La or Zr, and only 0.4 to 0.6 of the four highest measured constants, those of Nb₂O₅, SrTa₂O₆, LaLuO₃ and a bismuth borate.", "electronic_dielectric_constant": 2.2, "static_dielectric_constant": 4.62, "mean_born_charges_e": {"Ca": 2.29, "Na": 1.12, "O": -1.6, "Si": 3.11}}, "run_times": ["r²SCAN+rVV10 relaxation, perturbation theory with a field and Allen–Feldman sums in our DFT code (100 atoms): 464 s on 16 vCPUs (AMD EPYC)."]}